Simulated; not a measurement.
{"formula": "Pb3Y2Sn3S12", "space_group": "Pmc2_1", "property": "refractive index and optical absorption", "method": {"name": "r²SCAN by independent particles, moved to HSE06's gap, without excitons, local fields, phonons or spin–orbit coupling", "program": "dft", "known_error": "In our tests on 54 crystals with direct gaps over 1.2 eV, it missed the refractive index measured below the gap by 3% on average, while Abbe numbers were about a quarter too high, and absorption near the edge was often only half the measured."}, "notes": ["If p, d or f levels of Pb form a band edge, spin–orbit coupling mixes them, which can brighten a weak or forbidden transition, though not one that parity forbids, and can shrink the spread between polarisations.", "The onsets share the error of HSE06's gap. In our tests on 150 semiconductors to which it gave 1 to 4 eV, HSE06 missed the measured gap by 0.3 eV on average, and was up to about 1 eV too narrow in ionic ones."], "caution": "Some of these results are doubtful; see the notes after them.", "structure": {"cell": {"a": 3.919, "b": 20.379, "c": 11.619}, "sites": [["Pb", "2a", 0, 0.0845, 0], ["Pb", "2a", 0, 0.2619, 0.193], ["Pb", "2a", 0, 0.3774, 0.5597], ["Y", "2a", 0, 0.1066, 0.6182], ["Y", "2a", 0, 0.4119, 0.934], ["Sn", "2b", 0.5, 0.0901, 0.3113], ["Sn", "2b", 0.5, 0.2496, 0.7924], ["Sn", "2b", 0.5, 0.429, 0.2821], ["S", "2a", 0, 0.0191, 0.2279], ["S", "2a", 0, 0.1598, 0.3923], ["S", "2a", 0, 0.2436, 0.6412], ["S", "2a", 0, 0.2607, 0.9361], ["S", "2a", 0, 0.495, 0.2269], ["S", "2b", 0.5, 0.0324, 0.5041], ["S", "2b", 0.5, 0.1254, 0.7841], ["S", "2b", 0.5, 0.1586, 0.1303], ["S", "2b", 0.5, 0.3254, 0.3875], ["S", "2b", 0.5, 0.3628, 0.0951], ["S", "2b", 0.5, 0.3724, 0.771], ["S", "2b", 0.5, 0.4907, 0.4713]], "relaxed_in": "r²SCAN", "starting_structure": "a calculated one from the Materials Project"}, "values": {"refractive_index_at_long_wavelengths": 2.89, "electronic_permittivity": 8.36, "refractive_index_at_589_nm": 3.28, "refractive_index_at_589_nm_by_polarisation": {"along a": 3.17, "along b": 3.31, "along c": 3.34}, "birefringence_at_long_wavelengths": 0.057, "birefringence_at_589_nm": 0.163, "abbe_number": null, "onset_of_direct_absorption_at_1_per_μm_eV": 1.93, "onset_above_band_gap_eV": 0.53, "onset_of_direct_absorption_at_10_per_μm_eV": 2.74, "direct_absorption_at_589_nm_per_μm": 2.6, "efficiency_of_an_ideal_solar_cell_0.5_μm_thick_by_direct_absorption_percent": 18.9}, "ground_state": {"method": "r²SCAN", "program": "dft", "energy_above_hull_meV_per_atom": 7, "magnetic_order": "none"}, "notes_on_the_results": {"notes": ["Every transition is moved up by 0.42 eV, which makes the least direct gap 1.42 eV, as in HSE06. The band gap in HSE06 is 1.39 eV, and without phonons nothing is absorbed between the two.", "The transition across r²SCAN's least direct gap, at Γ, is weak: its Kane energy 2|p|²/m is 0.04 eV, as a mean over polarisations (0.00 along a, 0.00 along b and 0.12 along c). The first transition at that point whose mean Kane energy is 1 eV or more lies 0.55 eV higher.", "Direct absorption that is under 1 per μm, but can still matter in a thick piece, begins at the least direct gap of 1.42 eV.", "Some polarisation reaches 1 per μm at 1.79 eV, and at 2.09 eV all of them do, a spread of 0.29 eV. By axis, it is first reached at 2.09 eV along a, 1.96 eV along b and 1.79 eV along c.", "Up to 8 eV, the mean ε₂, smoothed by 0.1 eV, has a peak of 14 at 4.9 eV.", "Light of 589 nm lies above the direct gap, so the index there is the real part of a complex one, which we haven't tested and which can change fast with the wavelength. The mean index rises by 0.1772 from 656 to 486 nm, for an Abbe number of 12.9, which doesn't count, since the crystal absorbs at or near those wavelengths.", "Sunlight (AM1.5G) offers 33.1 mA/cm² above the band gap of 1.39 eV, of which a film 500 nm thick on a mirror, with no reflection at its front, absorbs 18.9. With only the radiative loss of a perfect absorber with that gap, a film's efficiency would be 18.9%.", "The remaining notes are on the crystal's structure and ground state.", "Spin–orbit coupling narrows the gap in r²SCAN little, if at all. In our tests on such compounds of Pb, Bi or Po, that gap was typically 20 to 30% narrower than HSE06's, which may itself be too wide."]}, "run_times": {"this_property": ["HSE06 single point with band energies (40 atoms, 6 k-points, bands at 6 k-points): 41 s on 32 vCPUs (AMD EPYC).", "r²SCAN single point with independent-particle optics (40 atoms, 42 k-points, 369 bands, k·p interpolation between the k-points): 2.4 min on 16 vCPUs (AMD EPYC).", "r²SCAN single point with independent-particle optics (40 atoms, 42 k-points, 1 k-point for the optics, 78 empty bands): 87 s on 16 vCPUs (AMD EPYC).", "Together these used 83 vCPU-minutes."]}}